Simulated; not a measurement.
{"formula": "Pt2NiAl", "space_group": "P4/mmm", "property": "magnetic ground state among collinear orders", "method": {"name": "r²SCAN", "program": "dft", "known_error": "On metals of V to Ni other than oxides and halides in our tests, it told rightly whether a magnet has a net moment or is an antiferromagnet in 82 of 96, made strong magnets' net moments 14% too large on average, and gave moments to 13 of 22 that have no magnetic order. Its competing phases and elements may have used one too. Put on one zero, their energies agreed within 0.13 meV per atom in nine of ten, but about one magnetic run in fifty ended in another state."}, "notes": ["The moments are spins alone, and a site's is that within a sphere whose radius is about 0.4 of its atom's shortest bond.", "The values with spin–orbit coupling rest on a further run, with no atom moved and the spins started along c. All the others leave it out.", "Moments that are too large can reverse the polarisation's sign, as they do in iron.", "In our tests r²SCAN made most magnetic metals' net moments too large, a few by over half. A weak moment can be several times too large, and even a large one may not be real."], "caution": "Some of these results are doubtful; see the notes after them.", "values": {"magnetic_order": "ferromagnetic", "kind_of_order_is_decided_in_this_method": true, "net_moment_μB_per_formula_unit": 0.85, "magnetisation_T": 0.18, "site_moments_μB": {"Pt": 0.14, "Ni": 0.69}, "spin_polarisation_at_fermi_level_percent": -52, "with_spin_orbit": {"sizes_of_spin_moments_μB": {"Ni": 0.66}, "net_spin_moment_μB_per_formula_unit": 0.81}, "without_it_on_the_same_k_points": {"sizes_of_spin_moments_μB": {"Ni": 0.69}, "net_spin_moment_μB_per_formula_unit": 0.85}, "list_of_orders": [{"order": "parallel spins", "energy_meV_per_magnetic_atom": 0}, {"order": "spins opposed in half of the Ni–Ni pairs at 3.59 Å and none at 3.89 Å", "energy_meV_per_magnetic_atom": 9.5}, {"order": "spins opposed in all of the Ni–Ni pairs at 3.59 Å and none at 3.89 Å", "energy_meV_per_magnetic_atom": 39}, {"order": "spins opposed in all of the Ni–Ni pairs at 3.59 Å and all at 3.89 Å", "energy_meV_per_magnetic_atom": 53}]}, "structure": {"cell": {"a": 3.89, "c": 3.577}, "sites": [["Pt", "2e", 0, 0.5, 0.5], ["Ni", "1a", 0, 0, 0], ["Al", "1c", 0.5, 0.5, 0]], "relaxed_in": "r²SCAN", "starting_structure": "a calculated one from the Alexandria database"}, "ground_state": {"method": "r²SCAN", "program": "dft", "energy_above_hull_meV_per_atom": 0}, "notes_on_the_results": {"notes": ["By their coarse meshes of k-points, the list's energies can be several meV off.", "The polarisation is averaged over about 0.1 eV, and is negative since it favours the minority spin.", "This is the lowest state found from eight collinear starts. The list's distances and energies, per Ni, are from rougher runs with fewer k-points, on the structure relaxed from parallel spins. With the two compared states relaxed and with the full k-points, the best other state lies 13.3 meV per Ni higher. The best other state turns over less often than the simplest orders do, as with two layers up and two down. Against parallel spins, one of the simplest lies at +40 meV per Ni with the full k-points, and any that had only a rougher run may lie lower. The list leaves out further states, from +54 up."]}}